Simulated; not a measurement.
{"formula": "RbTbTe2", "space_group": "R-3m", "property": "band gap", "method": {"name": "HSE06, without phonons or spin–orbit coupling, but for the values that name the coupling", "program": "our DFT code", "known_error": "In our tests on six semiconductors with 4f electrons in the core, HSE06's gap was narrower than the measured one, mostly an edge of absorption, by 0.35 eV on average and by up to 0.6."}, "notes": ["Real 4f levels can lie within the gap, and absorb light below it.", "Coordinates of k are in the reciprocal axes of the conventional cell.", "The remaining notes are on the crystal's structure and ground state.", "Tb is calculated as trivalent, with its 4f electrons held in the core, so their moment and levels are left out. Its PAW file is pslibrary's, regenerated with an added f projector that was set by agreement with VASP.", "The ground state's values with spin–orbit coupling are our DFT code's without it, plus the changes that VASP finds in r²SCAN, since our DFT code can't add it with our PAW files that hold 4f electrons in the core."], "caution": "The crystal's structure or ground state is in some doubt; see the notes after the results.", "structure": {"cell": {"a": 4.493, "c": 25.31}, "sites": [["Rb", "3a", 0, 0, 0], ["Tb", "3b", 0, 0, 0.5], ["Te", "6c", 0, 0, 0.2342]], "relaxed_in": "r²SCAN+rVV10", "starting_structure": "a calculated one, made by putting other elements into a structure from the Materials Project or the Crystallography Open Database and relaxing it with the learned potential PET-OMat"}, "values": {"band_gap_eV": 1.93, "gap_type": "indirect", "valence_top_at": "Γ", "conduction_bottom_at": "zone-boundary point k = (0, 0.5, 1)", "least_direct_gap_eV": 2.91, "least_direct_gap_at": "zone-boundary point k = (0, 0.5, 1)", "band_gap_with_spin_orbit_eV": 1.63, "least_direct_gap_with_spin_orbit_eV": 2.59}, "ground_state": {"method": "r²SCAN+rVV10", "program": "our DFT code", "energy_above_hull_meV_per_atom": 0, "band_gap_eV": 1.56, "band_gap_with_spin_orbit_eV": 1.26, "magnetic_order_without_4f_moments": "none"}, "notes_on_the_results": {"notes": ["The gap with spin–orbit coupling is HSE06's, less the 0.30 eV that the coupling takes from the gap in VASP's r²SCAN on this structure. That is only an estimate, and may be too wide, since VASP's band edges weren't searched for. The least direct gap with it is estimated in the same way. The coupling can't be added in our DFT code, since our PAW files with 4f electrons in the core are only scalar-relativistic.", "The remaining notes are on the crystal's structure and ground state.", "The ground state's band edges weren't searched for again with spin–orbit coupling, so its gap with that may be too wide."]}, "run_times": {"this_property": ["Our DFT code, HSE06 single point with band energies (4 atoms, 64 k-points, bands at 2 k-points): 28 s on 16 vCPUs (Intel Xeon)."]}}